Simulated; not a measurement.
{"formula": "CsCoPuCl6", "space_group": "C2", "property": "Bader charges", "method": {"name": "r²SCAN+U (U = 2.3 eV on Co and 1 eV on Pu), with Bader's analysis of the density", "program": "our DFT code", "known_error": "In our tests on over 100 crystals, our DFT code's and VASP's mean charges of an element differed by 0.01 e in the median, and by about 0.3 e at most, in perchlorates, where our DFT code's match a calculation with all the electrons."}, "notes": ["A Bader charge is not an oxidation state: in a salt it's usually smaller, and in an alloy it also counts how the atoms share the space.", "Our own script averages the atoms' charges, and gives any maximum of the density on a bond between two like atoms of a non-metal or metalloid to those atoms.", "The values leave out spin–orbit coupling.", "The remaining notes are on the crystal's structure and ground state.", "The crystal's structure is within 0.1 Å of space group P312.", "In our tests on five chlorides and bromides, the gap in r²SCAN with a U was up to 1.5 eV too narrow.", "With spin–orbit coupling a gap in r²SCAN+U is usually too narrow, so it needn't be nearer the real one than the gap without.", "r²SCAN+U can choose the wrong magnetic order, or give one to a crystal that really has none.", "With a U, an order of the d orbitals can distort a crystal far more than it really does."], "caution": "The crystal's structure or ground state is in some doubt; see the notes after the results.", "structure": {"cell": {"a": 6.772, "b": 11.832, "c": 7.763, "beta": 90.22}, "sites": [["Cs", "2a", 0, 0, 0], ["Co", "2b", 0, 0.3341, 0.5], ["Pu", "2b", 0, 0.6654, 0.5], ["Cl", "4c", 0.1263, 0.4864, 0.3095], ["Cl", "4c", 0.1593, 0.193, 0.3111], ["Cl", "4c", 0.2023, 0.8234, 0.3141]], "relaxed_in": "r²SCAN+U (U = 2.3 eV on Co and 1 eV on Pu)", "starting_structure": "a calculated one from the Alexandria database"}, "values": {"mean_charges_e": {"Cs": 0.91, "Co": 1.29, "Pu": 2.07, "Cl": -0.71}, "mean_basin_volumes_Å3": {"Cs": 39.7, "Co": 10.8, "Pu": 20.7, "Cl": 33.3}}, "ground_state": {"method": "r²SCAN+U", "program": "our DFT code", "energy_above_hull_meV_per_atom": 38, "magnetic_order": "ferrimagnetic", "kind_of_order_is_decided_in_this_method": false}, "repeats": [{"of": "Bader's analysis", "report": ["The program critic2 divided VASP's r²SCAN+U density of our DFT code's structure among the atoms by Bader's method.", "VASP can't search for the lowest filling of the d and f orbitals, so it was started from the one that our DFT code found, and kept that.", "Bader charges, in e, as each element's mean: Cs +0.91, Co +1.30, Pu +2.06 and Cl −0.71."]}], "notes_on_the_results": {"notes": ["The basins leave out 13% of the cell, where the density is under 0.001 electrons per bohr³.", "The remaining notes are on the crystal's structure and ground state.", "The crystal's relaxation began in space group P312 with 9 atoms in the primitive cell, and didn't keep that symmetry.", "The ground state's moments on plutonium are the spins alone, without the orbital moments that spin–orbit coupling brings. The real moments on plutonium, and their order, may be quite different, or they may vanish.", "The magnetic order is undecided, since the lowest states are too close to rank with confidence."]}, "run_times": {"this_property": ["Our DFT code, r²SCAN+U single point with Bader charges (9 atoms, 144 k-points, spin-polarised): 76 s on 16 vCPUs (Intel Xeon)."]}}